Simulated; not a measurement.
{"formula": "Eu3Co2In15", "space_group": "P4/mbm", "property": "electric field gradients and quadrupole couplings", "method": {"name": "r²SCAN", "program": "dft", "known_error": "In our tests on 74 crystals, none a known magnet or with a U, 83 quadrupole couplings lay typically 10% from the measured ones, but small ones can be far off, and in four salts with nearly degenerate d orbitals Fe's Mössbauer splittings were mostly 1.6 to 3 times too large."}, "notes": ["The gradients are for atoms at rest. Vzz is the tensor's principal value of largest size. A coupling is the size of eQVzz/h, for the isotope's tabulated quadrupole moment Q (Stone, IAEA, INDC(NDS)-0833, 2021). A site's number counts its element's sites in the structure's order.", "Spin–orbit coupling is left out, which can move the gradients at and beside Eu and In. In our tests it moved some heavy elements' by next to nothing, and Bi's in Bi₂Se₃ by over half.", "We haven't compared a gradient at Eu with measurement, so the known error doesn't cover it.", "The gradients are those of the magnetic state, whose order, uneven filling of the orbitals or slight distortion can give a site a gradient or an asymmetry that the structure's symmetry forbids. Where it makes a site's atoms differ, the largest is given. An NQR line leaves out the hyperfine field of that order, which would split it.", "The remaining notes are on the crystal's structure and ground state.", "r²SCAN puts Eu's filled 4f levels too high, which narrows the gap of a compound of divalent Eu or closes it, and its volume can be 5% too small. r²SCAN puts the magnetic metals Cr, Fe and Co too low in energy beside many of their compounds, so one that has been made can seem unstable, most of all where that element is among its competing phases.", "r²SCAN can give a metal moments that are too large, or that the real one lacks, and can choose the wrong order."], "caution": "Some of these results are doubtful; see the notes after them.", "structure": {"cell": {"a": 14.743, "c": 4.378}, "sites": [["Eu", "2a", 0, 0, 0], ["Eu", "4g", 0.1757, 0.6757, 0], ["Co", "4g", 0.379, 0.879, 0], ["In", "2d", 0, 0.5, 0], ["In", "4h", 0.2963, 0.7963, 0.5], ["In", "8i", 0.07, 0.2108, 0], ["In", "8j", 0.0023, 0.3484, 0.5], ["In", "8j", 0.0817, 0.845, 0.5]], "relaxed_in": "r²SCAN", "starting_structure": "a measured one from the Crystallography Open Database"}, "values": {"sites": {"Eu1": {"Vzz_1e21_V_per_m2": -1.01, "asymmetry": 0.0, "isotope": "151Eu", "quadrupole_coupling_size_MHz": 22.1, "highest_NQR_line_MHz": 6.62}, "Eu2": {"Vzz_1e21_V_per_m2": -7.24, "asymmetry": 0.8, "isotope": "151Eu", "quadrupole_coupling_size_MHz": 158, "highest_NQR_line_MHz": 43.2}, "Co": {"Vzz_1e21_V_per_m2": -1.43, "asymmetry": 0.17, "isotope": "59Co", "quadrupole_coupling_size_MHz": 14.5, "highest_NQR_line_MHz": 3.1}, "In1": {"Vzz_1e21_V_per_m2": -22.6, "asymmetry": 0.05, "Vzz_axis": "at right angles to c (towards a neighbouring Co)", "isotope": "115In", "quadrupole_coupling_size_MHz": 421, "highest_NQR_line_MHz": 70.2}, "In2": {"Vzz_1e21_V_per_m2": 11.1, "asymmetry": 0.02, "Vzz_axis": "at right angles to c", "isotope": "115In", "quadrupole_coupling_size_MHz": 207, "highest_NQR_line_MHz": 34.5}, "In3": {"Vzz_1e21_V_per_m2": -17.2, "asymmetry": 0.03, "Vzz_axis": "at right angles to c (towards a neighbouring Co)", "isotope": "115In", "quadrupole_coupling_size_MHz": 321, "highest_NQR_line_MHz": 53.6}, "In4": {"Vzz_1e21_V_per_m2": 7.91, "asymmetry": 0.03, "Vzz_axis": "at right angles to c", "isotope": "115In", "quadrupole_coupling_size_MHz": 148, "highest_NQR_line_MHz": 24.6}, "In5": {"Vzz_1e21_V_per_m2": -4.03, "asymmetry": 0.78, "Vzz_axis": "at right angles to c", "isotope": "115In", "quadrupole_coupling_size_MHz": 75.2, "highest_NQR_line_MHz": 11.9}}}, "ground_state": {"method": "r²SCAN", "program": "dft", "energy_above_hull_meV_per_atom": 3, "magnetic_order": "antiferromagnetic", "kind_of_order_is_decided_in_this_method": false}, "notes_on_the_results": {"notes": ["At In5, a coarser mesh of k-points changes the gradient by 5%.", "By Löwdin's projections, In1's p orbital along the axis of Vzz holds 0.83 electrons, and the two across it 0.62 each on average; In2's p orbital along the axis of Vzz holds 0.59 electrons, and the two across it 0.74 each on average; In3's p orbital along the axis of Vzz holds 0.77 electrons, and the two across it 0.59 each on average. These counts move charge from anions to cations, so they compare only between sites with like neighbours, and to about 0.03 electron. In our tests such counts followed large changes of a gradient, but not always those of about 10%.", "At Eu1, Eu2 and Co, a coarser mesh of k-points may change the gradient by up to a quarter, or by 0.04 × 10²¹ V/m² where it is small.", "Where the asymmetry is near 1, Vzz's sign and axis say little.", "The remaining notes are on the crystal's structure and ground state.", "The magnetic order is undecided, since the lowest states are too close to rank with confidence."]}, "run_times": {"this_property": ["r²SCAN single point with electric field gradients, 2 runs (80 atoms, spin-polarised): 13 min (45 k-points) and 49 min (54 k-points) on 16 vCPUs (Intel Xeon).", "r²SCAN single point (80 atoms, 54 k-points, spin-polarised): 29 min on 16 vCPUs (Intel Xeon).", "Together these used 24 vCPU-hours."]}}